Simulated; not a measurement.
{"formula": "LiMn3(PO4)3", "space_group": "C2/c", "property": "magnetic ground state among collinear orders", "method": {"name": "r²SCAN+U (U = 1.7 eV on Mn)", "program": "dft", "known_error": "On oxides and halides with a U in our tests, it told rightly whether a magnet has a net moment or is an antiferromagnet in 158 of 184, missed measured ordered moments by 0.3 μB on average, and gave an order to 10 of 11 that really have none. Its competing phases and elements may have used any of our builds. Put on one zero, their energies agreed within 0.13 meV per atom in nine of ten, but about one magnetic run in fifty ended in another state."}, "notes": ["The moments are spins alone, and a site's is that within a sphere whose radius is about 0.4 of its atom's shortest bond.", "A label such as Mn1 counts that element's sites, in the structure's order.", "In our tests on oxides of divalent Mn or Ni, the gap in r²SCAN with a U was mostly too narrow, by up to 1.8 eV."], "caution": "Some of these results are doubtful; see the notes after them.", "values": {"magnetic_order": "ferromagnetic", "kind_of_order_is_decided_in_this_method": false, "net_moment_μB_per_formula_unit": 13.0, "magnetisation_T": 0.7, "site_moments_μB": {"Mn1": 4.27, "Mn2": 3.33, "O4": 0.05}, "list_of_orders": [{"order": "parallel spins", "energy_meV_per_magnetic_atom": 0}, {"order": "spins opposed in none of the Mn2–Mn2 pairs at 3.16 Å, half of the Mn1–Mn2 pairs at 3.36 Å, none of the Mn2–Mn2 pairs at 5.06 Å and none at 5.68 Å", "energy_meV_per_magnetic_atom": 0.9}, {"order": "spins opposed in none of the Mn2–Mn2 pairs at 3.16 Å, all of the Mn1–Mn2 pairs at 3.36 Å, none of the Mn2–Mn2 pairs at 5.06 Å and none at 5.68 Å", "energy_meV_per_magnetic_atom": 2.1}, {"order": "spins opposed in all of the Mn2–Mn2 pairs at 3.16 Å, none of the Mn1–Mn2 pairs at 3.36 Å, none of the Mn2–Mn2 pairs at 5.06 Å and none at 5.68 Å", "energy_meV_per_magnetic_atom": 2.8}]}, "structure": {"cell": {"a": 12.242, "b": 11.971, "c": 6.628, "beta": 117.39}, "sites": [["Li", "4a", 0, 0, 0], ["Mn", "4e", 0, 0.2441, 0.25], ["Mn", "8f", 0.2286, 0.3405, 0.152], ["P", "4e", 0, 0.7846, 0.25], ["P", "8f", 0.2457, 0.3928, 0.6376], ["O", "8f", 0.0523, 0.2877, 0.9663], ["O", "8f", 0.0942, 0.1345, 0.7308], ["O", "8f", 0.1179, 0.0992, 0.2973], ["O", "8f", 0.1698, 0.3362, 0.4063], ["O", "8f", 0.1906, 0.4927, 0.1372], ["O", "8f", 0.2296, 0.3173, 0.8166]], "relaxed_in": "r²SCAN+U (U = 1.7 eV on Mn)", "starting_structure": "a calculated one from the Materials Project"}, "ground_state": {"method": "r²SCAN+U", "program": "dft", "energy_above_hull_meV_per_atom": 19}, "notes_on_the_results": {"notes": ["By their coarse meshes of k-points, the list's energies can be several meV off.", "The magnetic order is undecided, since the lowest states are too close to rank with confidence. One of them has a net moment of 8.0 μB per formula unit, and the values are for another.", "This is the lowest state found from 20 collinear starts. The list's distances and energies, per Mn, are from rougher runs with fewer k-points, on the structure relaxed from parallel spins. With the full k-points, and relaxed only where that promised a gain, the best other state lies 0.9 meV per Mn higher. The gap depends on the order: in r²SCAN+U and on the same k-points, another state, with a net moment of 8.0 μB per formula unit, has a gap that is 0.07 eV wider. In the rougher runs, an opposed order at +2.8 meV per Mn has a gap in r²SCAN+U that is 0.26 eV wider than parallel spins'. The list leaves out further states, from +2.1 up.", "The electrons with a U may settle in several states, and this is the lowest that a search found in this cell."]}}